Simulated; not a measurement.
{"formula": "V2CrRu", "space_group": "P4/mmm", "property": "optical response and colour of a metal", "method": {"name": "r²SCAN", "program": "dft", "known_error": "In our tests on 21 metals, its reflectance near 633 nm missed the measured one by 4 percentage points in the median, but by 19 to 28 in copper, TiN and AuAl₂, and in an earlier test by 38 in VN."}, "notes": ["The spectrum is that of independent particles, without local fields or spin–orbit coupling. The free electrons' damping isn't calculated, but taken as 0.1 eV. The transitions between bands are smeared by 0.1 eV, and their lifetimes, which would smooth peaks and dips, are left out.", "A reflectance is a flat surface's at normal incidence, and the colour is that of its mirror reflection in daylight. They and ε are means over polarisations. The film is free-standing and has that mean ε, and the sunlight is AM1.5G. The sphere is far smaller than the wavelength, and a value for a range is a mean over photon energy.", "These are the figures of the magnetic order that is given, and can change much with that order. The plasma energy and colour can be far off if the moments are false.", "The lowest plasmon is taken as the first energy at which ε₁ rises through zero with an ε₂ under 2, or under 5 if that zero is sharp. The strongest peak of energy loss can lie far higher. Over 8 eV ε₁ often grazes zero, so the plasmon can be many eV wide, and another zero could have counted. Its energy hasn't been tested against measurement.", "The remaining notes are on the crystal's structure and ground state.", "r²SCAN puts the magnetic metals Cr, Fe and Co too low in energy beside many of their compounds, so one that has been made can seem unstable, most of all where that element is among its competing phases.", "r²SCAN can give a metal moments that are too large, or that the real one lacks, and can choose the wrong order."], "values": {"unscreened_plasma_energy_of_free_electrons_eV": 5.06, "least_unscreened_plasma_energy_over_polarisations_eV": 5.01, "polarisation_of_plasmon_and_onset": "none, as they are those of the mean ε", "lowest_plasmon_eV": 10.52, "interband_onset_eV": null, "reflectance_percent": {"450 nm": 62, "550 nm": 61, "633 nm": 59, "650 nm": 58}, "permittivity_at_633_nm": {"ε1": 18, "ε2": 37}, "interband_ε2": {"0.5 eV": 32, "0.75 eV": 28, "1 eV": 31, "1.25 eV": 33, "1.5 eV": 29, "2 eV": 38, "3 eV": 30, "5 eV": 11}, "colour_CIELAB": {"L*": 82, "a*": -1, "b*": -1, "C*": 1}, "sunlight_absorbed_by_an_opaque_piece_percent": 40, "daylight_through_a_10_nm_film_percent": 10, "width_of_hyperbolic_range_eV": 0.0, "absorption_of_a_small_sphere_in_water_um2_per_um3": {"400 to 700 nm": 7.1, "700 to 1350 nm": 3.5}, "mean_interband_ε2_from_800_to_2500_nm": 30}, "structure": {"cell": {"a": 4.203, "c": 2.969}, "sites": [["V", "2e", 0, 0.5, 0.5], ["Cr", "1a", 0, 0, 0], ["Ru", "1c", 0.5, 0.5, 0]], "relaxed_in": "r²SCAN", "starting_structure": "a calculated one from the Open Quantum Materials Database"}, "ground_state": {"method": "r²SCAN", "program": "dft", "energy_above_hull_meV_per_atom": 19, "magnetic_order": "ferrimagnetic"}, "notes_on_the_results": {"notes": ["The free electrons' plasma energy is 5.06 eV (5.1 across c and 5.0 along c). The mean ε₁ first rises through zero at 0.84 eV, but with an ε₂ of 32 that is too damped to count as a plasmon. The lowest zero that is sharp, or has little loss, is the plasmon at 10.52 eV.", "Up to 8 eV, the mean ε₂ of the transitions between bands has a local peak of 40 at 2.2 eV. It is already over 1 at 0.3 eV, the lowest energy that is looked at, so no onset is given. A clear window, in which it stays under 1 just above the plasmon, is looked for only where the plasmon lies under 5 eV.", "The absorption of a small sphere of it in water has no strong, clear peak between 0.5 and 5 eV, but rises to 35 μm² per μm³ by 5 eV. The sphere's plasmon needs ε₁ near −3.5 and a small ε₂.", "From 0.78 eV to 0.86 eV, ε₁ is negative for one polarisation and positive for another, and that is the widest of several such stretches. But to count as hyperbolic it has to be larger in size than ε₂ in both, and no such range is 0.05 eV wide. Within that stretch it comes nearest at 0.83 eV, where ε is −3.3 + 30i across c and 4.2 + 37i along c."]}, "run_times": {"this_property": ["r²SCAN single point with independent-particle optics (4 atoms, 3,872 k-points, 1,936-point k-mesh for the optics, 69 bands, k·p interpolation between the k-points, spin-polarised): 2.1 min on 4 vCPUs (Intel Xeon)."]}}